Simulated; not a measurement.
{"formula": "CrBO3", "space_group": "R-3c", "property": "lattice thermal conductivity", "of": {"temperature_K": 600}, "method": {"name": "the phonons' Boltzmann equation with three-phonon, four-phonon and isotope scattering but none by spins, and wave-like tunnelling between branches, on forces from r²SCAN+U", "program": "The DFT code, phono3py 4.13 and FourPhonon 1.3, with our own scripts for the force constants", "known_error": "In our test of r²SCAN near 300 K on 44 crystals that are bonded in three dimensions, it lay typically 13% above single crystals' measured values and 50% above polycrystals', and one in ten was off by a factor of 2. None of those was a metal or a magnet, or held hydrogen."}, "notes": ["The crystal is taken as perfectly ordered, and any mixing of its elements on one kind of site, as in a solid solution, would usually lower the conductivity, and greatly if their masses differ widely.", "The conductivity is a mean over directions, for the perfect lattice as it is at 0 K, whether or not that survives to this temperature.", "The force constants were fitted to the forces in 96 randomly displaced supercells, with Born charges found by perturbation theory with PBEsol+U, on the crystal as relaxed in that, with a U of 2.8 eV on Cr.", "The forces are those of the ferromagnetic state that was calculated, at 0 K. Heat that the spins carry is left out, and so is their scattering of phonons. That scattering would lower the lattice's part, above all where the spins are disordered. In our test at 300 K, MnF₂, MnO and MnTe, and NiO and Fe₂O₃ with a U, came out at 0.7 to 1.4 times their measured conductivities, but Cr₂O₃ at 3.4 times.", "The strongest bonds set the cubic forces' share, which says little of a loosely held atom.", "The carriers' medians are weighted by the heat that each mode carries, and that of the free path needn't be the product of the other two. These medians follow whichever modes still carry the heat, so more scattering can raise them.", "Branches are counted from the lowest at each wavevector.", "The phonons' mesh has 1,089 wavevectors, and a listed mode's share of the heat is that of all its equivalent wavevectors together. The modes nearest Γ also stand for the longer waves that the mesh misses, so their shares, and those of the lowest frequencies, depend on the mesh.", "Tunnelling between branches is in the conductivity, and is left out of the shares of the heat and of the medians.", "The grains' walls are taken to scatter every phonon. The values by axis within one grain have the bulk crystal's tunnelling.", "The heat capacity and the diffusivity too are the vibrations' alone.", "Wavevectors q are in the reciprocal axes of the conventional cell.", "The remaining notes are on the crystal's structure and ground state.", "In our tests on oxides, the gap in r²SCAN with a U missed measured ones by 0.5 eV on average, and was about as often too wide as too narrow.", "r²SCAN+U can choose the wrong magnetic order, or give one to a crystal that really has none."], "caution": "The crystal's structure or ground state is in some doubt; see the notes after the results.", "structure": {"cell": {"a": 4.585, "c": 14.305}, "sites": [["Cr", "6b", 0, 0, 0], ["B", "6a", 0, 0, 0.25], ["O", "18e", 0.3, 0, 0.25]], "relaxed_in": "r²SCAN+U (U = 1 eV on Cr)", "starting_structure": "a measured one from the Crystallography Open Database"}, "values": {"conductivity_W_per_m_K": 21, "conductivity_by_axis_W_per_m_K": {"a": 22, "b": 22, "c": 20}, "isotopically_pure_conductivity_W_per_m_K": 22, "conductivity_in_100_nm_grains_W_per_m_K": 15, "conductivity_by_axis_within_one_100_nm_grain_W_per_m_K": {"a": 15, "b": 15, "c": 14}, "frequency_below_which_heat_is_carried_in_100_nm_grains_cm-1": {"50%": 175, "90%": 330}, "percent_of_heat_by_the_lowest_three_branches_in_100_nm_grains": 69, "lattice_thermal_diffusivity_mm2_per_s": 5.4, "isochoric_heat_capacity_MJ_per_m3_K": 3.98, "heat_carriers": {"median_free_path_nm": 31, "median_speed_km_per_s": 4.9, "median_lifetime_ps": 6.4, "percent_of_heat_capacity_that_carries_half_the_heat": 1.7}, "frequency_below_which_heat_is_carried_cm-1": {"50%": 148, "90%": 309}, "percent_of_heat_by_frequency_cm-1": {"0 to 50": 6, "50 to 100": 24, "100 to 150": 23, "150 to 200": 19, "200 to 250": 10, "250 to 300": 8, "300 to 350": 6, "350 to 400": 3, "over 400": 2}, "percent_of_heat_by_branch": {"1": 25, "2": 28, "3": 24, "4": 5, "5": 3, "6": 2, "7 to 30": 12}, "modes_that_carry_the_most_heat": [{"branch": 3, "at": "q = (1/11, 0, 0)", "equivalent_wavevectors": 6, "frequency_cm-1": 79, "speed_km_per_s": 10, "lifetime_ps": 16, "percent_of_heat": 3.8}, {"branch": 2, "at": "q = (1/11, 0, 0)", "equivalent_wavevectors": 6, "frequency_cm-1": 46, "speed_km_per_s": 6.2, "lifetime_ps": 42, "percent_of_heat": 3.5}, {"branch": 3, "at": "q = (0, 0, 1/3)", "equivalent_wavevectors": 2, "frequency_cm-1": 62, "speed_km_per_s": 7.9, "lifetime_ps": 47, "percent_of_heat": 2.5}, {"branch": 3, "at": "q = (0, 1/11, 1/3)", "equivalent_wavevectors": 6, "frequency_cm-1": 95, "speed_km_per_s": 8.5, "lifetime_ps": 14, "percent_of_heat": 2.0}, {"branch": 2, "at": "q = (1/11, 0, 1/3)", "equivalent_wavevectors": 6, "frequency_cm-1": 54, "speed_km_per_s": 5.0, "lifetime_ps": 36, "percent_of_heat": 1.8}, {"branch": 3, "at": "q = (1/11, 1/11, 1/3)", "equivalent_wavevectors": 12, "frequency_cm-1": 148, "speed_km_per_s": 9.2, "lifetime_ps": 6.5, "percent_of_heat": 1.7}, {"branch": 3, "at": "q = (1/11, 0, 1/3)", "equivalent_wavevectors": 6, "frequency_cm-1": 106, "speed_km_per_s": 9.7, "lifetime_ps": 9.1, "percent_of_heat": 1.7}, {"branch": 1, "at": "q = (0, 1/11, 1/3)", "equivalent_wavevectors": 6, "frequency_cm-1": 56, "speed_km_per_s": 5.3, "lifetime_ps": 29, "percent_of_heat": 1.6}], "heat_capacity_weighted_anharmonic_linewidth_percent_of_frequency": 1.4, "cubic_forces_at_classical_thermal_displacements_percent_of_harmonic": 17, "four_phonon_percent_of_heat_carrying_phonons_scattering": 6, "tunnelling_percent_of_conductivity": 2}, "ground_state": {"method": "r²SCAN+U", "program": "dft", "energy_above_hull_meV_per_atom": 0, "magnetic_order": "ferromagnetic", "kind_of_order_is_decided_in_this_method": false}, "notes_on_the_results": {"notes": ["The conductivity would be 7% higher without four-phonon scattering, and unchanged in the relaxation-time approximation.", "Our own correction for the longest sound waves, which phono3py's mesh samples poorly, gives 9% of the conductivity.", "Tunnelling isn't calculated again for the mean values without four-phonon scattering, with one isotope of each element and in grains, but is held at 0.53 W/(m K).", "By the fitted force constants, the lowest optical mode at Γ is 273 cm⁻¹, with 88% of its kinetic energy on O and 12% on Cr; and the lowest mode of the waves that double the cell, at q = (0, 0, 3/2), is 179 cm⁻¹, moving the atoms mostly perpendicular to c, with 45% of its kinetic energy on O and 45% on Cr.", "A separate calculation of its harmonic spectrum, by frozen waves, found no imaginary mode at its own wavevectors.", "The remaining notes are on the crystal's structure and ground state.", "The magnetic order is undecided, since the lowest states are too close to rank with confidence.", "The gap depends on the order: in r²SCAN+U and on the same k-points, another state, with opposed spins and no net moment, has a gap that is 0.26 eV wider."]}, "run_times": {"this_property": ["Drawing of randomly displaced supercells: 2 s on 4 vCPUs (AMD EPYC).", "r²SCAN+U single point, 76 runs (spin-polarised): from 7 s (40 atoms, 12 k-points) to 24 s (50 atoms, 16 k-points) on 16 vCPUs (AMD EPYC), summing to 17 min.", "r²SCAN+U single point, 24 runs (spin-polarised): from 10 s (30 atoms, 12 k-points) to 30 s (50 atoms, 6 k-points) on 4 vCPUs (AMD EPYC), summing to 8.3 min.", "PBEsol+U single point, 2 runs (10 atoms, spin-polarised): 5 s (100 k-points) and 7 s (448 k-points) on 4 vCPUs (AMD EPYC).", "PBEsol+U relaxation (10 atoms, 100 k-points, spin-polarised, 6 steps): 10 s on 4 vCPUs (AMD EPYC).", "PBEsol+U single point with band energies, 3 runs (10 atoms, 448 k-points, spin-polarised): from 10 s (bands at 19 k-points) to 12 s (bands at 91 k-points) on 4 vCPUs (AMD EPYC), summing to 33 s.", "PBEsol+U DFPT permittivity and Born charges with their ground state (10 atoms, 196 k-points, 256-point k-mesh for the field's response in a reduced basis, 1,008-point k-mesh for the sum of the electric susceptibility, spin-polarised): 1.7 min on 16 vCPUs (AMD EPYC).", "phono3py and FourPhonon, phonon Boltzmann transport with three-phonon scattering and randomly sampled four-phonon processes, after a fit of force constants to given forces (10 atoms, 1,089 three-phonon q-points): 4.1 min on 16 vCPUs (AMD EPYC).", "Together these used 6.7 vCPU-hours."]}}